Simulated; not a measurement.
{"formula": "AuN2Te", "space_group": "P-1", "property": "spin–orbit splittings at the band edges", "method": {"name": "r²SCAN with spin–orbit coupling", "program": "dft", "known_error": "In our tests on 11 semiconductors with no atom heavier than tellurium, r²SCAN's split-off energies were typically 5% under the measured ones (in Carrier and Wei, arXiv:cond-mat/0403409), while its gaps are usually too narrow, and its spin splittings have had only one test against measurement (Sakano et al., arXiv:1205.3005)."}, "notes": ["The bands, and so the gap, were made self-consistent with spin–orbit coupling, with no atom moved.", "The crystal has an inversion, which with time reversal keeps every level twofold, so no band's spins are split.", "Coordinates of k are in the reciprocal axes of the conventional cell.", "The remaining notes are on the crystal's structure and ground state.", "Without spin–orbit coupling, a narrow gap in r²SCAN+rVV10 of a compound of Sb, Te, Hg or Tl can be too wide as well as too narrow.", "With spin–orbit coupling a gap in r²SCAN+rVV10 is usually too narrow, so it needn't be nearer the real one than the gap without."], "caution": "The crystal's structure or ground state is in some doubt; see the notes after the results.", "values": {"r²SCAN_gap_without_the_coupling_eV": 1.14, "r²SCAN_gap_with_the_coupling_eV": 0.81, "valence_top_at": "zone-boundary point k = (0, 0.5, 0)", "conduction_bottom_at": "near k = (−0.26, 0.05, 0.1)", "valence_spin_splitting_meV": 0, "valence_spin_splitting_coefficient_α_eV_Å": 0, "conduction_spin_splitting_meV": 0, "conduction_spin_splitting_coefficient_α_eV_Å": 0}, "structure": {"cell": {"a": 3.938, "b": 6.424, "c": 8.273, "alpha": 80.98, "beta": 91.47, "gamma": 93.13}, "sites": [["Au", "1a", 0, 0, 0], ["Au", "1e", 0.5, 0.5, 0], ["N", "2i", -0.1069, 0.3185, 0.399], ["N", "2i", 0.0883, 0.2103, 0.38], ["Te", "2i", 0.4918, 0.7968, 0.1756]], "relaxed_in": "r²SCAN+rVV10", "starting_structure": "a calculated one from the Alexandria database"}, "ground_state": {"method": "r²SCAN+rVV10", "program": "dft", "energy_above_hull_meV_per_atom": 64, "magnetic_order": "none"}, "notes_on_the_results": {"notes": ["Without the coupling, neither edge is a threefold level that lies clear of the other bands, so no split-off energy is given.", "The remaining notes are on the crystal's structure and ground state.", "The crystal's relaxation moved far from the starting structure."]}, "run_times": {"this_property": ["r²SCAN single point, 2 runs (8 atoms): 10 s (48 k-points) and 21 s (192 k-points) on 4 vCPUs (AMD EPYC).", "r²SCAN single point with band energies (8 atoms, 48 k-points, bands at 188 k-points): 10 s on 16 vCPUs (AMD EPYC).", "r²SCAN single point with band energies, 2 runs (8 atoms, 48 k-points): 13 s (bands at 67 k-points) and 16 s (bands at 60 k-points) on 4 vCPUs (AMD EPYC).", "r²SCAN+SOC single point with band energies (8 atoms, 48 k-points, with a search for the band edges over many further k-points): 12 s on 16 vCPUs (AMD EPYC).", "Together these used 9.9 vCPU-minutes."]}}